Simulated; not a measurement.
{"formula": "Sr2Rh4GeAs3", "space_group": "P-4m2", "property": "orbital make-up of the electronic states", "method": {"name": "r²SCAN, with Löwdin's projections of the states", "program": "our DFT code", "known_error": "In our tests on 61 crystals, our DFT code and VASP agreed within 0.05 eV on a centre and 1 point on a share nine times in ten, but another choice of orbitals often changes a share by 10 to 60% of itself, and typically moves a centre by 0.1 eV, or by 0.3 for an early metal's d and 0.7 for a metal's p."}, "notes": ["Our DFT code projects the states on free atoms' orbitals, made orthogonal by Löwdin's method, and our own script averages over energy, so counts and shares are approximate.", "A shell's centre is the mean energy of the middle 80% of its filled states, over all its element's atoms, and its marks are the means around their 10% and 90% points. Its count includes its share of the bonds, so a formally empty shell has one too.", "Energies are from the Fermi level, and states are counted down to −12 eV, or −17 for Ge 4s, Ge 4p, As 4s and As 4p. A shell may have gaps between its marks, so its centre is a mean and needn't be a level. Weight in a distant band can pull a mark far out, and the centre too.", "Densities of states are of both spins, and are converged to about 5%, except beside narrow peaks and in dips. Those at the Fermi level are averaged over about 0.1 eV, so beside a steep edge they take in its tail.", "The rest of the states lies in shells that aren't named, such as most elements' outer s, or in no orbital, as between the atoms. Most metals' empty p shells aren't projected on, so their neighbours' counts and shares take in part of that weight.", "The empty d shell of Sr is projected on for the shares, and not for the counts.", "The d shell of Sr is wide enough to take in part of the neighbours' states, so its weight at the Fermi level can be too high."], "structure": {"cell": {"a": 4.276, "c": 10.186}, "sites": [["Sr", "2g", 0, 0.5, 0.2553], ["Rh", "1a", 0, 0, 0], ["Rh", "1b", 0.5, 0.5, 0], ["Rh", "2g", 0, 0.5, 0.6225], ["Ge", "1c", 0.5, 0.5, 0.5], ["As", "1d", 0, 0, 0.5], ["As", "2g", 0, 0.5, 0.8676]], "relaxed_in": "r²SCAN", "starting_structure": "a calculated one from the Alexandria database"}, "values": {"filled_shells": {"Rh 4d": {"electrons_per_atom": 8.4, "centre_eV": -2.81, "lower_mark_eV": -5.0, "upper_mark_eV": -1.1}, "Ge 4s": {"electrons_per_atom": 1.5, "centre_eV": -9.02, "lower_mark_eV": -10.4, "upper_mark_eV": -3.6}, "Ge 4p": {"electrons_per_atom": 2.8, "centre_eV": -3.43, "lower_mark_eV": -6.8, "upper_mark_eV": -0.5}, "As 4s": {"electrons_per_atom": 1.6, "centre_eV": -11.9, "lower_mark_eV": -12.5, "upper_mark_eV": -7.1}, "As 4p": {"electrons_per_atom": 3.7, "centre_eV": -4.16, "lower_mark_eV": -5.7, "upper_mark_eV": -0.9}}, "states_at_the_fermi_level_per_eV_per_atom": 0.49, "mean_states_per_eV_per_atom_in_ranges_from_the_fermi_level": {"−1.5 to 0 eV": 0.56, "−0.3 to 0 eV": 0.57, "0 to 0.3 eV": 0.61, "0 to 1.5 eV": 0.46}, "shares_at_the_fermi_level_percent": {"Rh 4d": 49, "As 4p": 21, "Sr 4d": 14, "Ge 4p": 8, "As 4s": 1, "Ge 4s": 1, "the rest": 5}, "states_at_the_fermi_level_per_eV_per_atom_of_its_element": {"Sr 4d": 0.34, "Rh 4d": 0.6, "Ge 4s": 0.037, "Ge 4p": 0.4, "As 4s": 0.023, "As 4p": 0.34}}, "ground_state": {"method": "r²SCAN", "program": "our DFT code", "energy_above_hull_meV_per_atom": 60, "magnetic_order": "none"}, "notes_on_the_results": {"notes": ["Within 1.5 eV of the Fermi level the density of states, per eV and atom and averaged over about 0.1 eV, is highest (0.70) at +0.25 eV. Within 1.5 eV of the Fermi level it is lowest (0.24) at +1.20 eV."]}, "run_times": {"this_property": ["Our DFT code, r²SCAN single point with density of states, 2 runs (10 atoms, 256 k-points, 1,575-point k-mesh for the density of states): 28 to 30 s each on 16 vCPUs (AMD EPYC).", "Of these, the runs added for the analysis of the shells (methods run: r²SCAN) used 7.5 vCPU-minutes.", "Of these, the runs added for the analysis of the Fermi level (methods run: r²SCAN) used 8.0 vCPU-minutes.", "A calculation may also rest on runs that weren't added for it."]}}